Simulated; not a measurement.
{"formula": "K4CaSi3O9", "space_group": "Ama2", "property": "refractive index and optical absorption", "method": {"name": "r²SCAN by independent particles, moved to HSE06's gap, without excitons, local fields, phonons or spin–orbit coupling", "program": "dft", "known_error": "In our tests on 54 crystals with direct gaps over 1.2 eV, it missed the refractive index measured below the gap by 3% on average, while Abbe numbers were about a quarter too high, and absorption near the edge was often only half the measured."}, "notes": ["The remaining notes are on the crystal's structure and ground state.", "The gap in r²SCAN is typically 20 to 30% too narrow, by our tests."], "structure": {"cell": {"a": 10.87, "b": 7.789, "c": 11.782}, "sites": [["K", "4a", 0, 0, 0], ["K", "4a", 0, 0, 0.4275], ["K", "4b", 0.25, 0.0527, 0.643], ["K", "4b", 0.25, 0.2162, 0.9362], ["Ca", "4b", 0.25, 0.4835, 0.6979], ["Si", "4b", 0.25, 0.2776, 0.3981], ["Si", "8c", 0.0324, 0.3052, 0.2213], ["O", "4a", 0, 0, 0.6681], ["O", "4b", 0.25, 0.0714, 0.395], ["O", "4b", 0.25, 0.3654, 0.5208], ["O", "8c", 0.092, 0.2845, 0.7641], ["O", "8c", 0.1125, 0.2056, 0.1289], ["O", "8c", 0.1258, 0.3517, 0.3308]], "relaxed_in": "r²SCAN", "starting_structure": "a guess, made by putting other elements into another crystal's structure, and relaxing or resizing it with learned potentials"}, "values": {"refractive_index_at_long_wavelengths": 1.59, "electronic_permittivity": 2.52, "refractive_index_at_589_nm": 1.6, "birefringence_at_long_wavelengths": 0.004, "birefringence_at_589_nm": 0.004, "abbe_number": 68, "onset_of_direct_absorption_at_1_per_μm_eV": 6.81, "onset_above_band_gap_eV": 0.83, "onset_of_direct_absorption_at_10_per_μm_eV": 7.83, "direct_absorption_at_589_nm_per_μm": 0, "efficiency_of_an_ideal_solar_cell_0.5_μm_thick_by_direct_absorption_percent": 0.0}, "ground_state": {"method": "r²SCAN", "program": "dft", "energy_above_hull_meV_per_atom": 0, "magnetic_order": "none"}, "notes_on_the_results": {"notes": ["Every transition is moved up by 1.04 eV, which makes the least direct gap 6.01 eV, as in HSE06. The band gap in HSE06 is 5.98 eV, and without phonons nothing is absorbed between the two.", "The transition across r²SCAN's least direct gap, at Γ, is weak: its Kane energy 2|p|²/m is 0.23 eV, as a mean over polarisations (0.69 along a, 0.00 along b and 0.00 along c). That is summed over the 2 transitions within about 0.03 eV of the lowest. The first transition at that point whose mean Kane energy is 1 eV or more lies 1.09 eV higher.", "Direct absorption that is under 1 per μm, but can still matter in a thick piece, begins at the least direct gap of 6.01 eV.", "Some polarisation reaches 1 per μm at 6.32 eV, and at 6.94 eV all of them do, a spread of 0.62 eV. By axis, it is first reached at 6.32 eV along a, 6.94 eV along b and 6.90 eV along c.", "Up to 13 eV, the mean ε₂, smoothed by 0.1 eV, has a peak of 2.7 at 10.7 eV.", "The onsets share the error of HSE06's gap. In our tests on crystals other than halides to which it gave 4 to 6 eV, HSE06 missed 14 measured band gaps by 0.4 eV on average, nearly always too narrow, and 28 edges of absorption by as much, either way."]}, "run_times": {"this_property": ["HSE06 single point with band energies (34 atoms, 16 k-points, bands at 5 k-points): 68 s on 16 vCPUs (Intel Xeon).", "r²SCAN single point with independent-particle optics (34 atoms, 48 k-points, 227 bands, k·p interpolation between the k-points): 5.3 min on 4 vCPUs (Intel Xeon).", "r²SCAN single point with independent-particle optics (34 atoms, 48 k-points, 1 k-point for the optics, 76 empty bands): 31 s on 16 vCPUs (Intel Xeon).", "Together these used 48 vCPU-minutes."]}}